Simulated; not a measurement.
{"formula": "Mg4Sn5", "space_group": "I4/mmm", "property": "optical response and colour of a metal", "method": {"name": "r²SCAN", "program": "dft", "known_error": "In our tests on 21 metals, its reflectance near 633 nm missed the measured one by 4 percentage points in the median, but by 19 to 28 in copper, TiN and AuAl₂, and in an earlier test by 38 in VN."}, "notes": ["The spectrum is that of independent particles, without local fields or spin–orbit coupling. The free electrons' damping isn't calculated, but taken as 0.1 eV. The transitions between bands are smeared by 0.1 eV, and their lifetimes, which would smooth peaks and dips, are left out.", "A reflectance is a flat surface's at normal incidence, and the colour is that of its mirror reflection in daylight. They and ε are means over polarisations. The film is free-standing and has that mean ε, and the sunlight is AM1.5G. The sphere is far smaller than the wavelength, and a value for a range is a mean over photon energy.", "The lowest plasmon is taken as the first energy at which ε₁ rises through zero with an ε₂ under 2, or under 5 if that zero is sharp. The strongest peak of energy loss can lie far higher. Over 8 eV ε₁ often grazes zero, so the plasmon can be many eV wide, and another zero could have counted. Its energy hasn't been tested against measurement.", "The remaining notes are on the crystal's structure and ground state.", "r²SCAN puts grey tin, the reference for Sn, about 0.1 eV per atom too far below white tin, the metal (against the real difference in Mehl et al., arXiv:2010.07168). So a metal's formation energy can be about 0.1 eV too high for each Sn atom, as our fit to measured intermetallics also finds, with a wide scatter. That changes its energy above the hull only where elemental Sn is a competing phase."], "structure": {"cell": {"a": 9.858, "c": 4.535}, "sites": [["Mg", "8i", 0.3318, 0, 0], ["Sn", "2a", 0, 0, 0], ["Sn", "8h", 0.3284, 0.3284, 0]], "relaxed_in": "r²SCAN", "starting_structure": "a calculated one from the Alexandria database"}, "values": {"unscreened_plasma_energy_of_free_electrons_eV": 7.05, "least_unscreened_plasma_energy_over_polarisations_eV": 6.69, "polarisation_of_plasmon_and_onset": "along c", "lowest_plasmon_eV": 12.81, "interband_onset_eV": null, "reflectance_percent": {"450 nm": 82, "550 nm": 84, "633 nm": 86, "650 nm": 86}, "permittivity_at_633_nm": {"ε1": -35, "ε2": 19}, "interband_ε2": {"0.5 eV": 226, "0.75 eV": 117, "1 eV": 74, "1.25 eV": 45, "1.5 eV": 33, "2 eV": 17, "3 eV": 7.9, "5 eV": 1.9}, "plasmonic_quality_−ε1/ε2_at_633_nm": 1.9, "colour_CIELAB": {"L*": 94, "a*": 1, "b*": 2, "C*": 2}, "sunlight_absorbed_by_an_opaque_piece_percent": 14, "daylight_through_a_10_nm_film_percent": 16, "width_of_hyperbolic_range_eV": 0.0, "absorption_of_a_small_sphere_in_water_um2_per_um3": {"400 to 700 nm": 6.2, "700 to 1350 nm": 1.2}, "mean_interband_ε2_from_800_to_2500_nm": 86}, "ground_state": {"method": "r²SCAN", "program": "dft", "energy_above_hull_meV_per_atom": 206, "magnetic_order": "none"}, "notes_on_the_results": {"notes": ["The free electrons' plasma energy is 7.05 eV (6.7 across c and 7.7 along c). The plasmon is given for light polarised along c, where the crystal conducts best. With the transitions between bands, the lowest plasmon lies at 12.81 eV, where that polarisation's ε₁ rises through zero and ε₂, with the free electrons' part, is 0.11.", "For light polarised along c, the ε₂ of the transitions between bands is already over 1 at 0.3 eV, the lowest energy that is looked at, so no onset is given. A clear window, in which it stays under 1 just above the plasmon, is looked for only where the plasmon lies under 5 eV.", "The absorption of a small sphere of it in water has no strong, clear peak between 0.5 and 5 eV, but rises to 82 μm² per μm³ by 5 eV. The sphere's plasmon needs ε₁ near −3.5 and a small ε₂."]}, "run_times": {"this_property": ["r²SCAN single point with independent-particle optics (9 atoms, 320 k-points, 80-point k-mesh for the optics, 121 bands, k·p interpolation between the k-points): 2.5 min on 4 vCPUs (Intel Xeon)."]}}